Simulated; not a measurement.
{"film": "amorphous GeO₂", "gas": "N₂", "method": "Plane-wave PAW DFT in VASP 6.6.1, at Γ, in fixed periodic cells with one neutral molecule or atom of the gas. The learned potential PET-MAD-S 1.6, with D3, proposed the sites and paths, and chose the optimiser's steps. Any structure here was then relaxed on r²SCAN+rVV10's own forces, with a cutoff of 400 eV and VASP's standard PAW datasets for most non-metals. Those settings also gave the vibrations, and leave multiple bonds such as N₂'s about 1% too long. Energies are single points at those structures, with more accurate datasets and a cutoff of 600 eV, in r²SCAN+rVV10, rev-vdW-DF2, PBE0-D3(BJ) and r²SCAN. The last lacks long-range dispersion, and any of them may prefer another site or path than the first's. Spin is assumed to be absent. Energies have no zero-point or thermal term, unless they say so.", "cells": "The film is modelled by 6 periodic cells, with no surface, which were chosen from 11 for a low energy and a wide gap. First the learned potential PET-MAD-S 1.6 quenched them from the melt at a median of about 60 K/ps, with springs to keep hot anions from pairing. r²SCAN, in an earlier build of our DFT code, then aged each by keeping whichever of over 100 local disturbances lowered it, and r²SCAN+rVV10 relaxed it to zero stress. This case tried 5 of them, with their atoms relaxed again in VASP.", "check_against_measurements": "This case has no verdict of its own. r²SCAN+rVV10's medians, with zero-point energy, were compared with measurements by marks that were set beforehand. Plain, melt-quenched amorphous SiO₂ passes, against silica glass. For He, Ne, H₂, O₂, Ar and N₂ the barriers to diffusion are off by 0.11 eV (14%) on average, and the permeabilities, at 200 to 1,000 °C, by a factor of 5. With Kr too, the permeabilities' activation energies are off by 0.16 eV (19%). Ar's barriers are too high, and O₂'s and N₂'s too low. SiO₂ of ordinary density that was built by bond switching is too open: its permeabilities are about 30 times too high, and their activation energies just miss their mark of 25%. A looser set of four barriers to diffusion, whose real films may differ from these cells, is off by 44%, and misses its mark of 35%. He's in amorphous ZrSiO₄ is within 1%, and water's is too low by under 10% in SiO₂ and by about a quarter in porous SiCOH, but H₂'s in hydrogenated carbon is six times too high. Against membranes that probably have pores or defects, with no mark, the activation energies of He and H₂ in SiC:H are six to eight times too high, and in the most methylated SiCOH, He's is about 20% too high and CO₂'s a third of the measured one. So a deposited film may pass a gas far more easily than these cells do.", "known_errors": "These are of the barrier to permeation in r²SCAN+rVV10, with percentages of the values' mean size. A case's cells scatter by 0.42 eV (37%) on average, as a standard deviation, so a median of five is itself rough. In cells of 22 films, nearly all of light elements, eight k-points or single points in a second code (our DFT code) each moved it by under 0.01 eV (under 1%) on average. Relaxing at the final settings moved it by 0.02 eV (1%), mostly through one cell that fell by a fifth. In the learned potential, eight copies of the cell with one molecule lowered it by 0.04 eV (3%) on average, and by up to 0.12 eV, in the 20 that converged. A harder search from another seed gave the same value, to 0.03 eV, in 24 of 28 cells, a lower one in two, a higher one in one, and no path in one. ", "film_alone": {"atoms_in_a_cell": {"Ge": 36, "O": 72}, "density_g_per_cm3": 3.62, "median_gap_at_Γ_eV": {"r²SCAN+rVV10": 3.68, "rev-vdW-DF2": 3.05, "PBE0-D3(BJ)": 5.77, "r²SCAN": 3.72}}, "definitions": "A cell's path is the lowest that was found on which the gas can go on without end, in any one direction, through the periodic film. A window is a narrow place between two voids, and a top is a maximum of the energy along a path. The barrier to permeation is the highest top's energy minus the free gas's, and is negative where the whole path lies below that. The barrier to diffusion is that top's energy minus the cell's lowest site's, for a gas that has come to equilibrium among the sites. The gas has to stay whole, with no new covalent bond, though it may bind to a metal's ion, and H₂O, NH₃, HF and H₂ to any cation. Nothing here includes pinholes, cracks, grain boundaries, pores wider than a cell or transport after a reaction, any of which can carry far more in a real film. The potential searched the windows, dropping any hop in which the gas reacts, and it alone shows that a path joins up. DFT converged those of its tops that could be the highest, and their rivals, and then relaxed to both sides of the highest. A ring is a loop of the film's bonds at that top. The gas is followed in straight lines from the top to the minima on both sides, and may cross the smallest ring well before or after the top, which counts only if that ring is still whole. A larger ring is also named if one was found around the gas at the top. A top's lowest vibration is taken for the one along the path, and is left out. The gas's vibrations are harmonic, with the film held. One whose force constant is negative or under 0.05 eV/Å² is listed as soft, and is raised to that wherever it's used. The film's strain energy is that of its atoms as they stand, with the gas taken away, minus the relaxed film's. Two of the film's atoms count as bonded up to 0.33 Å beyond their covalent radii's sum, but not a metal to a metal, Si or Ge, nor two cations that only share an edge. A bond is listed as broken or made only if their distance also changes by more than 0.5 Å.", "cells_with_a_value": 5, "median_barrier_to_permeation_eV": {"r²SCAN+rVV10": 0.65, "rev-vdW-DF2": 0.78, "PBE0-D3(BJ)": 0.77, "r²SCAN": 0.92}, "methods_with_dispersion_agree_on_that": {"on_the_sign": true, "spread_eV": 0.13, "as_a_percent_of_r²SCAN+rVV10's": 20}, "median_barrier_to_diffusion_eV": {"r²SCAN+rVV10": 0.94, "rev-vdW-DF2": 1.05, "PBE0-D3(BJ)": 1.05, "r²SCAN": 1.01}, "r²SCAN+rVV10's_medians_with_the_gas's_zero-point_energy_eV": {"permeation": 0.7, "diffusion": 0.97}, "rough_permeability": {"about": "By transition-state theory at each cell's highest top alone: (kT/h) × (q_top/q_gas) × exp(−E/kT) × L²/(3V) ÷ RT. E is the barrier to permeation with no zero-point energy, L the path's repeat and V the cell's volume. q_top is the partition function of the gas's vibrations there, less the lowest, and q_gas the free ideal gas's in a unit volume, both from the bottoms of their wells. Every method takes r²SCAN+rVV10's vibrations. For a dilute gas, the flux through a film is this times the difference in pressure, divided by the thickness. It leaves out other paths and tops, tunnelling, the film's own motion and any change in the film on heating. It's therefore uncertain by a power of ten at best, and by many where the barrier is high, the film is cold or the cells differ.", "median_log10_of_mol_per_m_s_Pa": {"25 °C": {"r²SCAN+rVV10": -27.0, "rev-vdW-DF2": -29.2, "PBE0-D3(BJ)": -29.0, "r²SCAN": -31.6}, "200 °C": {"r²SCAN+rVV10": -22.6, "rev-vdW-DF2": -24.0, "PBE0-D3(BJ)": -23.9, "r²SCAN": -25.5}, "400 °C": {"r²SCAN+rVV10": -20.3, "rev-vdW-DF2": -21.3, "PBE0-D3(BJ)": -21.2, "r²SCAN": -22.3}}, "r²SCAN+rVV10's_in_each_cell": {"25 °C": [-27.0, -22.9, -37.0, -26.7, -37.9], "200 °C": [-22.6, -19.9, -28.9, -22.4, -29.4], "400 °C": [-20.3, -18.3, -24.7, -20.2, -25.1]}}, "by_cell": {"cell 1": {"search": "The potential tried 71 windows and relaxed 13 hops among 34 sites, in 16,209 force calls. The path repeats after 12.7 Å. DFT was run at 1 of its 6 tops, and at 0 of rival paths.", "highest_top": {"energy_above_the_free_gas_eV": {"r²SCAN+rVV10": 0.65, "rev-vdW-DF2": 0.78, "PBE0-D3(BJ)": 0.77, "r²SCAN": 0.92}, "r²SCAN+rVV10": {"it_is": "the highest of a few structures that were relaxed across the path, as no saddle converged near the proposed one", "zero-point_energy_above_the_free_gas's_eV": 0.05, "gas's_wavenumbers_per_cm": [170, 200, 210, 250, 2500], "gas's_bonds_Å": [1.111], "nearest_contacts_Å": "N···O 2.56, N···O 2.58, N···O 2.74, N···O 2.76, N···O 2.80, N···O 2.93", "gas's_Bader_charge": -0.01, "from_its_centre_to_the_untouched_film's_nearest_atom_Å": 2.1, "film's_largest_move_Å": "O 0.54", "film's_strain_energy_eV": 0.37, "film's_bonds_changed": "none", "gas's_atoms_from_its_centre_Å": "N 0.54 -0.03 0.14; N -0.54 0.03 -0.14", "film's_atoms_within_4_Å_of_that_centre": "O -0.64 0.16 2.43; O 0.32 1.16 -2.27; O 0.15 -2.73 0.53; O 1.34 -1.73 -1.85; O 1.12 2.71 0.11; Ge 1.46 2.31 -1.55; O -2.25 -2.23 -0.86; Ge 1.31 -3.09 -0.74; Ge -1.55 -3.06 0.51; Ge -1.43 -1.28 3.07; O -3.64 0.00 0.52; O -2.25 -2.31 1.93; Ge -0.24 1.42 3.59; O 3.04 1.64 -1.83; O 1.12 2.34 2.97; Ge 2.00 3.01 1.60; Ge 0.52 0.50 -3.89; Ge -3.68 -1.25 -0.73"}}, "barrier_to_diffusion_eV": {"r²SCAN+rVV10": 0.94, "rev-vdW-DF2": 1.05, "PBE0-D3(BJ)": 1.05, "r²SCAN": 1.01}, "the_step_across_that_top_in_r²SCAN+rVV10": {"gas's_move_Å": 5.4, "film's_largest_move_Å": 0.2, "smallest_ring_found_that_the_gas_passes_through": "Ge₈O₈", "top_above_the_minima_on_its_two_sides,_at_the_relaxations'_settings_eV": [0.85, 0.84]}}, "cell 2": {"search": "The potential tried 72 windows and relaxed 20 hops among 33 sites, in 16,157 force calls. The path repeats after 11.8 Å. DFT was run at 1 of its 5 tops, and at 0 of rival paths.", "highest_top": {"energy_above_the_free_gas_eV": {"r²SCAN+rVV10": 0.43, "rev-vdW-DF2": 0.58, "PBE0-D3(BJ)": 0.54, "r²SCAN": 0.69}, "r²SCAN+rVV10": {"it_is": "a converged saddle", "zero-point_energy_above_the_free_gas's_eV": 0.04, "gas's_wavenumbers_per_cm": [90, 150, 220, 240, 2490], "gas's_bonds_Å": [1.112], "nearest_contacts_Å": "N···O 2.70, N···O 2.72, N···O 2.73, N···O 2.77, N···O 2.86, N···Ge 3.08", "gas's_Bader_charge": -0.02, "from_its_centre_to_the_untouched_film's_nearest_atom_Å": 2.38, "film's_largest_move_Å": "O 0.49", "film's_strain_energy_eV": 0.26, "film's_bonds_changed": "none", "gas's_atoms_from_its_centre_Å": "N 0.34 -0.39 -0.21; N -0.34 0.39 0.21", "film's_atoms_within_4_Å_of_that_centre": "O -2.07 -0.85 -1.49; O -1.62 -1.97 1.22; O 2.48 0.50 1.32; O 1.99 1.11 -1.78; O 0.98 2.74 0.33; O 0.59 -1.06 2.81; Ge -2.10 -2.25 -0.44; Ge 1.50 2.77 -1.34; Ge 2.16 2.20 1.53; Ge 2.29 -0.81 2.47; Ge -0.60 -2.32 2.58; O -0.93 -3.36 -1.13; O -2.26 1.83 -2.33; O -0.02 0.53 -3.74; Ge -3.15 0.32 -2.20; Ge 1.71 0.77 -3.49"}}, "barrier_to_diffusion_eV": {"r²SCAN+rVV10": 0.71, "rev-vdW-DF2": 0.83, "PBE0-D3(BJ)": 0.8, "r²SCAN": 0.76}, "the_step_across_that_top_in_r²SCAN+rVV10": {"gas's_move_Å": 5.8, "film's_largest_move_Å": 0.1, "smallest_ring_found_that_the_gas_passes_through": "Ge₇O₇", "top_above_the_minima_on_its_two_sides,_at_the_relaxations'_settings_eV": [0.63, 0.69]}}, "cell 3": {"search": "The potential tried 74 windows and relaxed 36 hops among 24 sites, in 32,446 force calls. The path repeats after 16.0 Å. DFT was run at 1 of its 5 tops, and at 1 of rival paths.", "highest_top": {"energy_above_the_free_gas_eV": {"r²SCAN+rVV10": 1.25, "rev-vdW-DF2": 1.52, "PBE0-D3(BJ)": 1.38, "r²SCAN": 1.59}, "r²SCAN+rVV10": {"it_is": "the highest of a few structures that were relaxed across the path, as no saddle converged near the proposed one", "zero-point_energy_above_the_free_gas's_eV": 0.05, "gas's_wavenumbers_per_cm": [160, 220, 230, 270, 2470], "gas's_bonds_Å": [1.114], "nearest_contacts_Å": "N···O 2.57, N···O 2.61, N···O 2.63, N···O 2.74, N···O 2.74, N···O 2.79", "gas's_Bader_charge": -0.03, "from_its_centre_to_the_untouched_film's_nearest_atom_Å": 1.72, "film's_largest_move_Å": "O 1.29", "film's_strain_energy_eV": 0.84, "film's_bonds_changed": "none", "gas's_atoms_from_its_centre_Å": "N 0.38 -0.40 0.06; N -0.38 0.40 -0.06", "film's_atoms_within_4_Å_of_that_centre": "O -2.04 -1.60 0.34; O -1.11 -0.10 -2.48; O 1.24 1.72 1.71; O 0.58 2.68 -0.91; O -1.99 0.53 2.15; Ge 1.90 2.30 0.17; O 1.52 -1.18 -2.38; Ge -0.16 -1.55 -2.65; O 2.77 -0.59 1.50; Ge 1.83 0.34 2.64; O -0.32 -2.86 -1.48; Ge -1.18 -3.08 0.02; O 3.04 1.29 -0.70; Ge -2.60 -1.09 1.91; O 0.79 -0.89 3.32; O -0.20 -3.55 1.39"}}, "barrier_to_diffusion_eV": {"r²SCAN+rVV10": 1.51, "rev-vdW-DF2": 1.75, "PBE0-D3(BJ)": 1.56, "r²SCAN": 1.58}, "the_step_across_that_top_in_r²SCAN+rVV10": {"gas's_move_Å": 4.5, "film's_largest_move_Å": 1.0, "smallest_ring_found_that_the_gas_passes_through": "Ge₁₀O₁₀", "larger_ring_found_around_the_gas_at_the_top": "Ge₁₁O₁₁", "top_above_the_minima_on_its_two_sides,_at_the_relaxations'_settings_eV": [0.43, 0.99]}}, "cell 4": {"search": "The potential tried 73 windows and relaxed 34 hops among 15 sites, in 28,052 force calls. The path repeats after 12.2 Å. DFT was run at 1 of its 3 tops, and at 1 of rival paths.", "highest_top": {"energy_above_the_free_gas_eV": {"r²SCAN+rVV10": 0.63, "rev-vdW-DF2": 0.75, "PBE0-D3(BJ)": 0.72, "r²SCAN": 0.91}, "r²SCAN+rVV10": {"it_is": "a converged saddle", "zero-point_energy_above_the_free_gas's_eV": 0.05, "gas's_wavenumbers_per_cm": [130, 180, 240, 260, 2470], "gas's_bonds_Å": [1.114], "nearest_contacts_Å": "N···O 2.55, N···O 2.61, N···O 2.62, N···O 2.73, N···O 2.81, N···O 2.91", "gas's_Bader_charge": -0.03, "from_its_centre_to_the_untouched_film's_nearest_atom_Å": 2.2, "film's_largest_move_Å": "O 0.55", "film's_strain_energy_eV": 0.35, "film's_bonds_changed": "none", "gas's_atoms_from_its_centre_Å": "N 0.35 0.18 -0.39; N -0.35 -0.18 0.39", "film's_atoms_within_4_Å_of_that_centre": "O 0.93 -2.26 1.14; O -0.50 2.07 1.70; O 0.30 -1.92 -1.95; O -2.24 -0.90 -1.44; O 2.30 1.74 0.89; Ge 0.91 2.78 0.91; O 0.48 3.07 -0.78; O -2.98 1.26 0.35; Ge -2.99 0.67 -1.32; Ge -1.23 -1.60 -2.70; Ge -2.11 2.54 1.21; Ge 2.66 -2.28 0.89; Ge 2.02 -2.02 -2.22; Ge 2.88 0.67 2.15; O 1.56 0.44 3.27; O -2.12 1.61 -2.52; O -1.51 -3.37 -0.04; O 3.03 -2.05 -0.80; Ge 0.08 -3.70 0.58; O 3.45 -0.89 1.61"}}, "barrier_to_diffusion_eV": {"r²SCAN+rVV10": 0.89, "rev-vdW-DF2": 0.94, "PBE0-D3(BJ)": 0.93, "r²SCAN": 0.93}, "the_step_across_that_top_in_r²SCAN+rVV10": {"gas's_move_Å": 7.3, "film's_largest_move_Å": 0.4, "smallest_ring_found_that_the_gas_passes_through": "Ge₇O₇", "top_above_the_minima_on_its_two_sides,_at_the_relaxations'_settings_eV": [0.73, 0.78]}}, "cell 5": {"search": "The potential tried 74 windows and relaxed 38 hops among 20 sites, in 38,754 force calls. The path repeats after 11.8 Å. DFT was run at 1 of its 3 tops, and at 6 of rival paths.", "highest_top": {"energy_above_the_free_gas_eV": {"r²SCAN+rVV10": 1.29, "rev-vdW-DF2": 1.5, "PBE0-D3(BJ)": 1.5, "r²SCAN": 1.61}, "r²SCAN+rVV10": {"it_is": "a converged saddle", "zero-point_energy_above_the_free_gas's_eV": 0.05, "gas's_wavenumbers_per_cm": [160, 180, 200, 250, 2490], "gas's_bonds_Å": [1.112], "nearest_contacts_Å": "N···O 2.63, N···O 2.66, N···O 2.74, N···O 2.76, N···O 2.87, N···O 2.97", "gas's_Bader_charge": -0.02, "from_its_centre_to_the_untouched_film's_nearest_atom_Å": 1.38, "film's_largest_move_Å": "O 1.42", "film's_strain_energy_eV": 1.02, "film's_bonds_changed": {"made": {"Ge–O": 1}}, "gas's_atoms_from_its_centre_Å": "N -0.16 0.53 0.00; N 0.16 -0.53 0.00", "film's_atoms_within_4_Å_of_that_centre": "O 0.10 0.09 2.58; O -0.70 -0.57 -2.52; O 2.51 0.66 1.13; O -2.83 -0.06 -0.36; O 1.91 1.85 -1.23; Ge -2.33 -0.81 -1.91; O 2.06 -1.14 -2.21; Ge 2.33 2.26 0.41; O -2.02 -2.46 -1.11; Ge 2.62 0.54 -2.20; Ge 0.58 -1.62 -3.04; Ge 0.68 -1.49 3.11; Ge -3.24 -0.75 1.20; O 0.90 -2.84 2.00; O 1.09 3.29 1.13; Ge -1.32 0.84 3.30; O -2.76 0.12 2.63; O -2.76 -2.42 1.50"}}, "barrier_to_diffusion_eV": {"r²SCAN+rVV10": 1.65, "rev-vdW-DF2": 1.79, "PBE0-D3(BJ)": 1.82, "r²SCAN": 1.72}, "the_step_across_that_top_in_r²SCAN+rVV10": {"gas's_move_Å": 7.8, "film's_largest_move_Å": 0.3, "smallest_ring_found_that_the_gas_passes_through": "Ge₈O₈", "top_above_the_minima_on_its_two_sides,_at_the_relaxations'_settings_eV": [1.23, 1.55]}}}, "run_times": ["r²SCAN+rVV10 relaxation and vibrations of the free gas, in VASP (2 atoms): 443 s on 16 vCPUs (Intel Xeon).", "single points in r²SCAN+rVV10, then rev-vdW-DF2, then r²SCAN, then PBE0-D3(BJ), in VASP, 16 runs (2 to 110 atoms): 156 to 4,695 s each on 16 vCPUs (AMD EPYC, Intel Xeon).", "r²SCAN+rVV10 relaxation of the film alone, in VASP, 11 runs (108 atoms): 609 to 2,453 s each on 16 vCPUs (AMD EPYC, Intel Xeon).", "the search for sites and paths with the learned potential PET-MAD-S 1.6, 5 runs (110 atoms): 1,995 to 6,064 s each on 16 vCPUs (AMD EPYC, Intel Xeon).", "r²SCAN+rVV10 relaxation of the gas at a site, in VASP, 18 runs (110 atoms): 510 to 2,076 s each on 16 vCPUs (AMD EPYC, Intel Xeon).", "r²SCAN+rVV10 search for the saddle at a top, in VASP, 13 runs (110 atoms): 1,113 to 5,271 s each on 16 vCPUs (AMD EPYC, Intel Xeon).", "r²SCAN+rVV10 relaxations from both sides of the highest top, in VASP, 5 runs (110 atoms): 4,016 to 8,715 s each on 16 vCPUs (AMD EPYC, Intel Xeon).", "single points in r²SCAN+rVV10, in VASP, 10 runs (108 atoms): 508 to 1,284 s each on 16 vCPUs (AMD EPYC, Intel Xeon).", "r²SCAN+rVV10 vibrations of the gas in the held film, in VASP, 10 runs (110 atoms): 1,834 to 2,908 s each on 16 vCPUs (AMD EPYC, Intel Xeon)."]}